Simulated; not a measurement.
{"formula": "CdSnAs2", "space_group": "I-42d", "property": "the elastic constants, and the bulk, shear and Young's moduli", "method": {"name": "small strains, starting from the crystal as relaxed in rVV10", "program": "VASP 6.6.1", "run_in": "rVV10", "as_run": ["VASP strained the relaxed crystal, in rVV10."], "in_general": "The cell is strained slightly along each independent direction, its atoms are relaxed, and the elastic constants are read from the stresses, in the ground state's own method and magnetic order. The moduli are Hill's means for a dense polycrystal at 0 K. They say how a perfect crystal gives at first, and nothing of when it yields or breaks. Our DFT code, VASP or ABINIT gives the forces and stresses, and our own scripts fit the constants to them. Outside our DFT code they also relax the atoms, and they correct VASP's stress for its cutoff."}, "notes": ["VASP strained the relaxed crystal, in rVV10."], "structure": {"cell": {"a": 6.245, "c": 12.255}, "sites": [["Cd", "4a", 0, 0, 0], ["Sn", "4b", 0, 0, 0.5], ["As", "8d", 0.2518, 0.25, 0.125]], "relaxed_in": "rVV10", "starting_structure": "a calculated one from the Materials Project"}, "values": {"bulk_modulus_in_GPa": 47, "shear_modulus_in_GPa": 21, "Young's_modulus_in_GPa": 55}, "notes_on_the_results": {"notes": ["Elastic constants in GPa (atoms relaxed under strains of about 1%, x along a and y in the plane of a and b): C₁₁ = 64.9, C₁₂ = 38.2, C₁₃ = 38.3, C₃₃ = 63.4, C₄₄ = 28.8, C₆₆ = 28.2.", "A polycrystal, by Hill's mean: bulk modulus 47.0 GPa, shear modulus 20.9 GPa, Young's modulus 54.5 GPa, Poisson's ratio 0.31."]}, "run_times": {"this_calculation": ["The learned potential PET-OMat, finite-difference Hessian to precondition DFT's relaxation, 4 runs (8 atoms): 9 to 10 s each on 4 vCPUs (AMD EPYC), summing to 39 s.", "VASP, rVV10 relaxation in a fixed cell for the elastic constants, 4 runs (8 atoms, 11×11×11 k-mesh, 3 steps): 14 to 37 min each on 16 vCPUs, summing to 1.7 h.", "Together these used 28 vCPU-hours."]}}